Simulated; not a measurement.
{"formula": "Ba6O5F", "space_group": "C2/m", "property": "electric field gradients and quadrupole couplings", "method": {"name": "r²SCAN", "program": "dft", "known_error": "In our tests on 74 crystals, 83 quadrupole couplings of various elements lay typically 10% from the measured ones, and within 25% four times in five, though small ones can be far off."}, "notes": ["The gradients are for atoms at rest. Vzz is the tensor's principal value of largest size. A coupling is the size of eQVzz/h, for the isotope's tabulated quadrupole moment Q (Stone, IAEA, INDC(NDS)-0833, 2021). A site's number counts its element's sites in the structure's order."], "caution": "Some of these results are doubtful; see the notes after them.", "structure": {"cell": {"a": 6.778, "b": 11.761, "c": 6.774, "beta": 109.51}, "sites": [["Ba", "4i", 0.2412, 0, 0.7593], ["Ba", "8j", 0.2433, 0.1723, 0.2468], ["O", "2a", 0, 0, 0], ["O", "4g", 0, 0.3309, 0], ["O", "4h", 0, 0.1661, 0.5], ["F", "2d", 0, 0.5, 0.5]], "relaxed_in": "r²SCAN", "starting_structure": "a calculated one from the Alexandria database"}, "values": {"sites": {"Ba1": {"Vzz_1e21_V_per_m2": 7.3, "asymmetry": 0.0, "isotope": "137Ba", "quadrupole_coupling_size_MHz": 41.7, "highest_NQR_line_MHz": 20.8}, "Ba2": {"Vzz_1e21_V_per_m2": 7.3, "asymmetry": 0.07, "isotope": "137Ba", "quadrupole_coupling_size_MHz": 41.6, "highest_NQR_line_MHz": 20.8}, "O1": {"Vzz_1e21_V_per_m2": -0.68, "asymmetry": 0.91, "Vzz_axis": "towards a neighbouring Ba", "isotope": "17O", "quadrupole_coupling_size_MHz": 0.418, "highest_NQR_line_MHz": 0.112}, "O2": {"Vzz_1e21_V_per_m2": 0.35, "asymmetry": 0.48, "Vzz_axis": "at 74° to its shortest bond (to Ba)", "isotope": "17O", "quadrupole_coupling_size_MHz": 0.214, "highest_NQR_line_MHz": 0.062}, "O3": {"Vzz_1e21_V_per_m2": -0.33, "asymmetry": 0.37, "Vzz_axis": "at 39° to its shortest bond (to Ba)", "isotope": "17O", "quadrupole_coupling_size_MHz": 0.207, "highest_NQR_line_MHz": 0.061}, "F": {"Vzz_1e21_V_per_m2": 0.11, "asymmetry": 0.15}}}, "ground_state": {"method": "r²SCAN", "program": "dft", "energy_above_hull_meV_per_atom": 24, "magnetic_order": "none"}, "notes_on_the_results": {"notes": ["By Löwdin's projections, O1's p orbital along the axis of Vzz holds 1.66 electrons, and the two across it 1.66 each on average; O2's p orbital along the axis of Vzz holds 1.66 electrons, and the two across it 1.66 each on average; O3's p orbital along the axis of Vzz holds 1.66 electrons, and the two across it 1.66 each on average. These counts move charge from anions to cations, so they compare only between sites with like neighbours, and to about 0.03 electron. In our tests an imbalance of under 0.2 electron followed the gradient poorly.", "At Ba1, Ba2 and F, a coarser mesh of k-points may change the gradient by up to a quarter, or by 0.04 × 10²¹ V/m² where it is small.", "Where the asymmetry is near 1, Vzz's sign and axis say little.", "The remaining notes are on the crystal's structure and ground state.", "The ground state's Fermi level lies about 0.7 eV above a gap of about 2.4 eV, with 1 electron between them for every 12 atoms."]}, "run_times": {"this_property": ["r²SCAN single point with electric field gradients, 2 runs (12 atoms): 12 s (360 k-points) and 17 s (768 k-points) on 16 vCPUs (AMD EPYC).", "r²SCAN single point (12 atoms, 360 k-points): 15 s on 16 vCPUs (AMD EPYC).", "Together these used 12 vCPU-minutes."]}}